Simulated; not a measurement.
{"formula": "MgZn3", "space_group": "R-3m", "property": "surface energy and work function", "of": {"face": "(0 0 0 1)", "terminations": ["MgZn2, with 3 Zn at 2.12 Å beneath it as cut", "3 Zn, with Mg at 1.47 Å beneath it as cut"]}, "method": {"name": "r²SCAN on a slab", "program": "dft", "known_error": "In our r²SCAN tests, work functions were 0.2 eV too low on average and up to 0.7 (37 faces of 16 crystals), and five elements' mean surface energies within 21% of measurement; compounds' are untested."}, "notes": ["The surface stress is rough: in our test on one face of a metal, it went from 0.8 to 1.9 N/m with the mesh and the thickness.", "The slab's two sides differ, so its energy and stress are their means, and any pair of numbers is in the order of the terminations.", "The slab is bare and stoichiometric. A learned potential (PET-OMat) chose its cut and starting positions, from which r²SCAN relaxed it, with its middle held. A reconstruction may have been missed, and no other thickness was tried."], "caution": "Some of these results are doubtful; see the notes after them.", "values": {"mean_surface_energy_J_per_m2": 0.91, "work_function_eV": [4.45, 4.58], "mean_tensile_surface_stress_averaged_over_directions_N_per_m": 2.4, "outer_atoms_move_out_from_slab_middle_A": [{"Zn": 0.19, "Mg": -0.25}, {"Zn": 0.11}]}, "structure": {"cell": {"a": 5.127, "c": 25.16}, "sites": [["Mg", "3a", 0, 0, 0], ["Mg", "6c", 0, 0, 0.1425], ["Zn", "3b", 0, 0, 0.5], ["Zn", "6c", 0, 0, 0.3336], ["Zn", "18h", 0.1648, 0.8352, 0.2491]], "relaxed_in": "r²SCAN", "starting_structure": "a calculated one from the Alexandria database", "slab": {"atoms": 24, "thickness_A": 16.8, "surface_cell": {"a": 5.13, "b": 5.13, "gamma": 120.0}}}, "ground_state": {"method": "r²SCAN", "program": "dft", "energy_above_hull_meV_per_atom": 24, "magnetic_order": "none"}, "notes_on_the_results": {"notes": ["The final run, on a finer mesh than the relaxation's, leaves forces of up to 0.10 eV/Å, so the moves are rough.", "The cut breaks 26.4 Mg–Zn (3.33 Å), 26.4 Zn–Zn (2.58 to 2.59 Å) and 4.4 Mg–Mg (3.59 Å) bonds per nm², for the two new faces together.", "The remaining notes are on the crystal's structure and ground state.", "The crystal's relaxation began in space group C2/m with 12 atoms in the primitive cell, and ended within 0.03 Å of the higher symmetry of space group R-3m.", "Learned potentials relaxed some other structures of this formula and put them higher, and DFT didn't calculate them, so one may still be lower."]}, "run_times": {"this_property": ["The learned potential PET-OMat, first guess at the structure, which DFT may not use (12 atoms): 9 s on 4 vCPUs (Intel Xeon).", "The learned potential PET-OMat, screening and relaxations of candidate slabs, 3 runs (at most 112 atoms): from 83 s (1 face) to 8.4 min (12 faces) on 16 vCPUs (AMD EPYC), summing to 12 min.", "r²SCAN relaxation in a fixed cell, 4 runs (cell with vacuum): from 32 s (24 atoms, 64 k-points, 4 steps) to 4.1 min (72 atoms, 20 k-points, 5 steps) on 16 vCPUs (Intel Xeon), summing to 8.5 min.", "r²SCAN single point, 8 runs: from 51 s (12 atoms, 968 k-points) to 2.8 min (72 atoms, 42 k-points, cell with vacuum) on 16 vCPUs (Intel Xeon), summing to 14 min.", "Together these used 9.0 vCPU-hours.", "These runs were for 4 cuts of its faces together."]}}